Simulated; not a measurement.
{"formula": "EuFe2Al8", "space_group": "Pbam", "property": "electric field gradients and quadrupole couplings", "method": {"name": "r²SCAN", "program": "dft", "known_error": "In our tests on 74 crystals, none a known magnet or with a U, 83 quadrupole couplings lay typically 10% from the measured ones, but small ones can be far off, and in four salts with nearly degenerate d orbitals Fe's Mössbauer splittings were mostly 1.6 to 3 times too large."}, "notes": ["The gradients are for atoms at rest. Vzz is the tensor's principal value of largest size. A coupling is the size of eQVzz/h, for the isotope's tabulated quadrupole moment Q (Stone, IAEA, INDC(NDS)-0833, 2021). A site's number counts its element's sites in the structure's order.", "Spin–orbit coupling is left out, which can move the gradients at and beside Eu. In our tests it moved some heavy elements' by next to nothing, and Bi's in Bi₂Se₃ by over half.", "We haven't compared a gradient at Eu with measurement, so the known error doesn't cover it.", "The gradients are those of the magnetic state, whose order, uneven filling of the orbitals or slight distortion can give a site a gradient or an asymmetry that the structure's symmetry forbids. Where it makes a site's atoms differ, the largest is given. An NQR line leaves out the hyperfine field of that order, which would split it.", "The remaining notes are on the crystal's structure and ground state.", "r²SCAN puts Eu's filled 4f levels too high, which narrows the gap of a compound of divalent Eu or closes it, and its volume can be 5% too small.", "r²SCAN can give a metal moments that are too large, or that the real one lacks, and can choose the wrong order."], "caution": "Some of these results are doubtful; see the notes after them.", "values": {"sites": {"Eu": {"Vzz_1e21_V_per_m2": -8.23, "asymmetry": 0.42, "isotope": "151Eu", "quadrupole_coupling_size_MHz": 180, "highest_NQR_line_MHz": 52.2}, "Fe1": {"Vzz_1e21_V_per_m2": -1.12, "asymmetry": 0.31}, "Fe2": {"Vzz_1e21_V_per_m2": -2.67, "asymmetry": 0.1}, "Al1": {"Vzz_1e21_V_per_m2": -4.96, "asymmetry": 0.06, "Vzz_axis": "towards a neighbouring Fe", "isotope": "27Al", "quadrupole_coupling_size_MHz": 17.6, "highest_NQR_line_MHz": 5.27}, "Al2": {"Vzz_1e21_V_per_m2": 4.79, "asymmetry": 0.61, "Vzz_axis": "at 89° to its shortest bond (to Fe)", "isotope": "27Al", "quadrupole_coupling_size_MHz": 17.0, "highest_NQR_line_MHz": 4.8}, "Al3": {"Vzz_1e21_V_per_m2": -4.43, "asymmetry": 0.01, "Vzz_axis": "towards a neighbouring Fe", "isotope": "27Al", "quadrupole_coupling_size_MHz": 15.7, "highest_NQR_line_MHz": 4.71}, "Al4": {"Vzz_1e21_V_per_m2": -4.83, "asymmetry": 0.1, "Vzz_axis": "towards a neighbouring Fe", "isotope": "27Al", "quadrupole_coupling_size_MHz": 17.1, "highest_NQR_line_MHz": 5.12}, "Al5": {"Vzz_1e21_V_per_m2": 1.9, "asymmetry": 0.65, "Vzz_axis": "at 89° to its shortest bond (to Fe)", "isotope": "27Al", "quadrupole_coupling_size_MHz": 6.72, "highest_NQR_line_MHz": 1.89}, "Al6": {"Vzz_1e21_V_per_m2": 1.19, "asymmetry": 0.56, "Vzz_axis": "at 88° to its shortest bond (to Fe)", "isotope": "27Al", "quadrupole_coupling_size_MHz": 4.22, "highest_NQR_line_MHz": 1.2}, "Al7": {"Vzz_1e21_V_per_m2": 1.72, "asymmetry": 0.2, "Vzz_axis": "at 84° to its shortest bond (to Fe)", "isotope": "27Al", "quadrupole_coupling_size_MHz": 6.08, "highest_NQR_line_MHz": 1.81}, "Al8": {"Vzz_1e21_V_per_m2": 2.43, "asymmetry": 0.16, "Vzz_axis": "at 85° to its shortest bond (to Fe)", "isotope": "27Al", "quadrupole_coupling_size_MHz": 8.63, "highest_NQR_line_MHz": 2.58}, "Al9": {"Vzz_1e21_V_per_m2": 2.91, "asymmetry": 0.23, "Vzz_axis": "at 84° to its shortest bond (to Fe)", "isotope": "27Al", "quadrupole_coupling_size_MHz": 10.3, "highest_NQR_line_MHz": 3.06}}}, "structure": {"cell": {"a": 12.473, "b": 14.349, "c": 4.035}, "sites": [["Eu", "4g", 0.1603, 0.1811, 0], ["Fe", "4g", 0.0327, 0.5862, 0], ["Fe", "4g", 0.1474, 0.9001, 0], ["Al", "2a", 0, 0, 0], ["Al", "2d", 0, 0.5, 0.5], ["Al", "4g", 0.093, 0.7443, 0], ["Al", "4g", 0.1677, 0.4522, 0], ["Al", "4h", 0.0258, 0.8672, 0.5], ["Al", "4h", 0.0486, 0.3216, 0.5], ["Al", "4h", 0.1586, 0.6195, 0.5], ["Al", "4h", 0.1669, 0.0057, 0.5], ["Al", "4h", 0.2329, 0.8273, 0.5]], "relaxed_in": "r²SCAN", "starting_structure": "a calculated one from the Materials Project"}, "ground_state": {"method": "r²SCAN", "program": "dft", "energy_above_hull_meV_per_atom": 0, "magnetic_order": "antiferromagnetic"}, "notes_on_the_results": {"notes": ["By Löwdin's projections, Al1's p orbital along the axis of Vzz holds 0.84 electrons, and the two across it 0.66 each on average; Al2's p orbital along the axis of Vzz holds 0.63 electrons, and the two across it 0.85 each on average; Al4's p orbital along the axis of Vzz holds 0.85 electrons, and the two across it 0.60 each on average. These counts move charge from anions to cations, so they compare only between sites with like neighbours, and to about 0.03 electron. In our tests such counts followed large changes of a gradient, but not always those of about 10%.", "At Eu, Fe1 and Fe2, a coarser mesh of k-points may change the gradient by up to a quarter, or by 0.04 × 10²¹ V/m² where it is small."]}, "run_times": {"this_property": ["r²SCAN single point with electric field gradients, 2 runs (88 atoms, spin-polarised): 3.9 min (54 k-points) and 4.3 min (90 k-points) on 16 vCPUs.", "r²SCAN single point (88 atoms, 72 k-points, spin-polarised): 10 min on 16 vCPUs (Intel Xeon).", "Together these used 4.8 vCPU-hours."]}}